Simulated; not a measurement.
{"formula": "Mn2Cu", "space_group": "P-1", "property": "plasma frequency and Fermi velocity", "method": {"name": "r²SCAN", "program": "The DFT code and BoltzTraP2 26.3.1", "known_error": "In our tests on 28 metals, its plasma frequencies missed the measured ones by 13% in the median and were mostly too high, most of all in the magnets Fe and FeSn, at 1.7 and 2.6 times the measured."}, "notes": ["BoltzTraP2 interpolated the bands from 15581 irreducible k-points. The sums over the Fermi surface are at 300 K, without spin–orbit coupling. The plasma frequency is Drude's, unscreened. All electrons are taken to have one mean free path λ, which isn't calculated. Correlations that make electrons heavier are left out.", "These are the figures of the magnetic order that is given, and can change much with that order.", "The remaining notes are on the crystal's structure and ground state.", "r²SCAN can give a metal moments that are too large, or that the real one lacks, and can choose the wrong order.", "r²SCAN's large moments on Mn made several metals' volumes over 5% too large in our tests."], "caution": "The crystal's structure or ground state is in some doubt; see the notes after the results.", "structure": {"cell": {"a": 4.465, "b": 4.619, "c": 4.901, "alpha": 94.09, "beta": 109.41, "gamma": 118.88}, "sites": [["Mn", "2i", 0.053, 0.4067, 0.2454], ["Mn", "2i", 0.2863, 0.2559, 0.761], ["Cu", "2i", 0.3957, 0.0823, 0.2627]], "relaxed_in": "r²SCAN", "starting_structure": "a calculated one from the Alexandria database"}, "values": {"plasma_frequency_eV": 2.83, "rms_fermi_velocity_1e5_m_per_s": 3.37, "resistivity_times_mean_free_path_1e-16_ohm_m2": 24.5, "lowest_plasma_frequency_eV": 2.07, "highest_plasma_frequency_eV": 3.77, "resistivity_times_mean_free_path_along_best_axis_1e-16_ohm_m2": 15.3, "resistivity_times_mean_free_path_along_worst_axis_1e-16_ohm_m2": 43.9}, "ground_state": {"method": "r²SCAN", "program": "dft", "energy_above_hull_meV_per_atom": 55, "magnetic_order": "antiferromagnetic"}, "notes_on_the_results": {"notes": ["The plasma frequency is 3.77 eV at 12° from [10−1], 2.34 at 16° from the normal to the bc plane and 2.07 at 19° from b, with a root mean square of 2.83. On their own k-mesh, these sums have 0.36 states per eV and atom at the Fermi level.", "The resistivity times λ is 15.3 × 10⁻¹⁶ Ω m² at 11° from [10−1], 29.3 at 21° from the normal to the bc plane and 43.9 at 21° from b, with a harmonic mean of 24.5.", "The remaining notes are on the crystal's structure and ground state.", "The crystal's relaxation began in space group C2/c with 6 atoms in the primitive cell, and didn't keep that symmetry.", "The crystal lies 55 meV per atom above another structure of this formula, one from our own calculations in space group I4/mmm.", "A non-collinear magnetic order, of which none was calculated, is likely to be lower."]}, "run_times": {"this_property": ["r²SCAN single point with band energies, 61 runs (12 atoms, 605 k-points, spin-polarised): from 29 s (bands at 315 k-points) to 2.8 min (bands at 421 k-points) on 16 vCPUs, summing to 85 min.", "BoltzTraP2, band interpolation and Boltzmann transport, 3 runs (12 atoms, 10 bands): from 4 s (266 irreducible k-points) to 18 s (1,891 irreducible k-points) on 4 vCPUs (AMD EPYC), summing to 28 s.", "BoltzTraP2, band interpolation and Boltzmann transport, 2 runs (12 atoms, 10 bands): 1.7 min (5,044 irreducible k-points) and 14 min (15,581 irreducible k-points) on 32 vCPUs (AMD EPYC).", "Together these used 31 vCPU-hours."]}}